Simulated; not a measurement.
{"reaction": "B(nBu)Cl2 → BCl2 + nBu", "what": "Loss of nBu from butyldichloroborane as a radical, in the gas", "ligands": {"nBu": "butyl"}, "about": "Each species is calculated as one uncharged molecule in vacuum, in its lowest form found, whatever its form in a real solid, liquid or vapour. Molecules are chosen to fill series, and some have never been made.", "series": ["Loss of nBu from M(nBu)Cl2 as a radical, in the gas", "Loss of X from BCl2X as a radical, in the gas"], "method": {"program": "The DFT code, in Gaussian basis sets, with all electrons and scalar relativity (X2C).", "structures": "Shapes, conformers and spins were searched with the learned potential OrbMol-v2. The lowest few of each spin were then relaxed in PBE0-D3(BJ), which also gave the harmonic vibrations. That used x2c-TZVPPall on C and H, and the energies' basis on other atoms.", "energies": "Single points on those structures, each with a search for lower electronic states, in x2c-TZVPPall (quadruple zeta from K on) with added diffuse functions, and with no counterpoise correction. Open shells are unrestricted, and so is a singlet where that lowers it. Each species has the spin that is lowest in ωB97M-V, which is the main method. ωB97M(2) is a double hybrid.", "CCSD(T)": "On restricted Hartree–Fock orbitals, in x2c-TZVPPall, plus MP2's change on going to x2c-QZVPPall with added diffuse functions. Hf to Hg instead have cc-pwCVTZ-PP and cc-pwCVQZ-PP, with core potentials. The valence is correlated, with any shells just under it, and the rest is frozen. It isn't extrapolated to a complete basis.", "thermal_terms": "An ideal gas at 1 bar, of rigid rotors with PBE0-D3(BJ)'s unscaled harmonic vibrations. The entropy of modes under about 100 cm⁻¹ is damped by Grimme's formula. Only one conformer counts, so entropies and free energies of floppy molecules are rough. All the methods share these terms, and the spin–orbit shift.", "charges_and_bond_orders": "Intrinsic charges and spin populations come from the DFT code's own form of intrinsic atomic orbitals, and bond orders are Wiberg–Mayer indices in similar orbitals.", "spin_orbit_coupling": "Only degenerate radicals' first-order lowering is counted, from their PBE0 orbitals, or for a free atom from the DFT code's built-in PBE atom."}, "check_against_measurements": "This reaction counts as unchecked, as the check had too few cases like it. On 36 measured main-group bond enthalpies (nearly all to H, halogens or alkyls, and none of them to Ga or In), ωB97M-V is off by a mean of 10 kJ/mol (3.1%), and passes the marks that were set beforehand.", "check_of_the_search": "Of 139 random reactions that were searched again, with 2.5 times the effort and other random starts, 0 of 263 species and 2 of 32 saddles came out over 4 kJ/mol lower. The largest fall in a barrier was 41 kJ/mol (13%). The reaction enthalpies moved by a mean of 0.1 kJ/mol (0.04%). That leaves out 1 whose repeat hadn't ended.", "products_less_reactants": {"enthalpy_at_298_K_kJ_per_mol": {"ωB97M-V": 439.7, "PBE0-D3(BJ)": 417.4, "r²SCAN-D4": 393.9, "ωB97M(2)": 438.5, "CCSD(T)": 429.3}, "agreement": "The 5 values agree on its sign. They span 46 kJ/mol, or 10% of ωB97M-V's.", "its_parts_kJ_per_mol": {"ωB97M-V electronic energy": 456.0, "spin–orbit shift": 0.0, "PBE0-D3(BJ) zero-point energy": -20.5, "heating to 298 K": 4.2}, "PBE0-D3(BJ)_entropy_at_298_K_J_per_mol_K": 191, "ωB97M-V_Gibbs_energy_at_1_bar_kJ_per_mol": {"298 K": 383, "500 K": 342, "700 K": 302}, "D3(BJ)_dispersion's_part_of_PBE0's_value_kJ_per_mol": 11.6}, "the_broken_bond_in_PBE0-D3(BJ)": {"ligand": "nBu", "distances_Å": {"B–C": 1.556}, "bond_order": 1.02, "relaxed_force_constant_N_per_m": 380, "ligand's_intrinsic_charge_e": -0.08, "ligand's_Bader_charge_e": -0.6, "electronic_energy_to_part_the_unrelaxed_fragments_kJ_per_mol": 478, "their_relaxation_afterwards_kJ_per_mol": {"the rest": -7, "the ligand": -38}}, "ceilings_on_the_rate": {"method": "A rough ceiling, as no path was searched: the equilibrium constant, times the rate at which the two products would rejoin if every collision of hard spheres 5 Å across did so, and at most kT/h. A barrier to rejoining, a change of spin or the need to line up makes the real rate lower, perhaps by powers of ten. It's the forward rate alone, in the high-pressure limit, so a small molecule at a reactor's pressure can be far slower, and a surface far faster. The rates aren't checked against measurements, and an error of 10 kJ/mol changes one 8-fold at 300 °C. The methods share their entropies, whose error can be tenfold too, and isn't in the spread.", "200 °C": {"log10_of_the_rate_per_s": {"ωB97M-V": -28.6, "PBE0-D3(BJ)": -26.1, "r²SCAN-D4": -23.5, "ωB97M(2)": -28.5, "CCSD(T)": -27.4}, "spread_across_methods_in_powers_of_ten": 5.1, "in_ωB97M-V": {"set_by": "the products' parting", "ΔH_kJ_per_mol": 440, "log10_of_the_prefactor_of_exp(−ΔH/RT)_per_s": 20.0}}, "300 °C": {"log10_of_the_rate_per_s": {"ωB97M-V": -20.1, "PBE0-D3(BJ)": -18.1, "r²SCAN-D4": -15.9, "ωB97M(2)": -20.0, "CCSD(T)": -19.1}, "spread_across_methods_in_powers_of_ten": 4.2, "in_ωB97M-V": {"set_by": "the products' parting", "ΔH_kJ_per_mol": 439, "log10_of_the_prefactor_of_exp(−ΔH/RT)_per_s": 19.9}}, "400 °C": {"log10_of_the_rate_per_s": {"ωB97M-V": -14.1, "PBE0-D3(BJ)": -12.4, "r²SCAN-D4": -10.6, "ωB97M(2)": -14.0, "CCSD(T)": -13.3}, "spread_across_methods_in_powers_of_ten": 3.6, "in_ωB97M-V": {"set_by": "the products' parting", "ΔH_kJ_per_mol": 439, "log10_of_the_prefactor_of_exp(−ΔH/RT)_per_s": 19.9}}}, "species": [{"species": "B(nBu)Cl2", "name": "butyldichloroborane", "formula": "C4H9BCl2", "spin": "singlet", "starts_relaxed": {"by the learned potential": 32, "by DFT, until clearly higher": 3}, "in_PBE0-D3(BJ)": {"bonds_to_the_centre": [{"ligand": "nBu", "count": 1, "distances_Å": {"B–C": 1.556}, "bond_order": 1.02, "relaxed_force_constant_N_per_m": 380, "ligand's_intrinsic_charge_e": -0.08}, {"ligand": "Cl", "count": 2, "distances_Å": {"B–Cl": 1.753}, "bond_order": 1.21, "relaxed_force_constant_N_per_m": 335, "ligand's_intrinsic_charge_e": -0.08}], "angles_degrees": {"C–B–Cl": [121, 122], "Cl–B–Cl": [117]}, "centre's_charge_e": {"intrinsic": 0.23, "Bader": 2.02}, "dipole_moment_D": 1.55, "highest_filled_level_eV": -8.76, "orbital_gap_eV": 7.52, "zero_point_energy_kJ_per_mol": 338.9, "entropy_at_298_K_J_per_mol_K": 398, "strongest_harmonic_infrared_bands_[cm⁻¹,km/mol]": [[941, 233], [1038, 34], [1104, 67], [3045, 69], [3115, 48]], "atoms_Å": "B 0.000 0.000 0.000; C -2.300 -1.499 3.717; C -1.285 -1.467 2.588; C -1.930 -1.310 1.221; C -0.909 -1.260 0.091; H -2.880 -0.573 3.747; H -3.004 -2.325 3.590; H -1.817 -1.620 4.688; H -0.689 -2.386 2.599; H -0.581 -0.645 2.753; H -2.537 -0.399 1.209; H -2.621 -2.142 1.052; H -1.423 -1.290 -0.883; H -0.279 -2.156 0.094; Cl 1.542 -0.072 -0.830; Cl -0.494 1.554 0.640"}}, {"species": "BCl2", "name": "boron dichloride", "formula": "BCl2", "spin": "doublet", "⟨S²⟩_in_ωB97M-V": 0.752, "starts_relaxed": {"by the learned potential": 8, "by DFT, until clearly higher": 3}, "in_PBE0-D3(BJ)": {"bonds_to_the_centre": [{"ligand": "Cl", "count": 2, "distances_Å": {"B–Cl": 1.719}, "bond_order": 1.35, "relaxed_force_constant_N_per_m": 373, "ligand's_intrinsic_charge_e": -0.01}], "angles_degrees": {"Cl–B–Cl": [125]}, "centre's_charge_e": {"intrinsic": 0.02, "Bader": 1.42}, "centre's_intrinsic_spin_population": 0.88, "dipole_moment_D": 0.28, "highest_filled_level_eV": -6.45, "orbital_gap_eV": 4.4, "zero_point_energy_kJ_per_mol": 11.9, "entropy_at_298_K_J_per_mol_K": 270, "strongest_harmonic_infrared_bands_[cm⁻¹,km/mol]": [[282, 1], [703, 19], [1008, 388]], "atoms_Å": "B 0.000 0.000 0.000; Cl -1.614 -0.338 0.486; Cl 0.955 -0.980 -1.041"}}, {"species": "nBu", "name": "butyl radical", "formula": "C4H9", "smiles": "[CH2]CCC", "spin": "doublet", "⟨S²⟩_in_ωB97M-V": 0.753}], "run_times": ["search over shapes, conformers and spins, with the learned potential OrbMol-v2, 3 runs (3 to 16 atoms): 9 to 69 s each on 4 vCPUs (AMD EPYC, Intel Xeon).", "PBE0-D3(BJ) relaxations and vibrations, in the DFT code (16 atoms): 134 s on 8 vCPUs (AMD EPYC).", "single points in four functionals, with PBE0's charges and bond orders, in the DFT code (16 atoms): 89 s on 8 vCPUs (AMD EPYC).", "PBE0-D3(BJ) relaxations and vibrations, in the DFT code, 2 runs (3 to 13 atoms): 25 to 58 s each on 4 vCPUs (AMD EPYC, Intel Xeon).", "single points in four functionals, with PBE0's charges and bond orders, in the DFT code, 2 runs (3 to 13 atoms): 13 to 35 s each on 4 vCPUs (AMD EPYC).", "CCSD(T) in a triple-zeta basis, and MP2 in a quadruple-zeta one, in the DFT code (16 atoms): 205 s on 16 vCPUs (AMD EPYC).", "CCSD(T) in a triple-zeta basis, and MP2 in a quadruple-zeta one, in the DFT code (3 atoms): 8 s on 4 vCPUs (AMD EPYC).", "CCSD(T) in a triple-zeta basis, and MP2 in a quadruple-zeta one, in the DFT code (13 atoms): 103 s on 8 vCPUs (AMD EPYC).", "PBE0-D3(BJ) single points of the two unrelaxed fragments, in the DFT code (3 atoms): 7 s on 4 vCPUs (AMD EPYC)."]}